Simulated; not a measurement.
{"defect": "a dangling bond on Si, backed by three C", "passivant": "F", "place": "0.8 Å into the 4H-SiC from interface 1, the Si face, (0001), of 4H-SiC under SiO₂", "stack": "SiO₂ on the polar faces of 4H-SiC (model 2)", "series": ["one dangling bond's passivants (at H183, a dangling bond on Si, backed by three C) in a stack of SiO₂ on the polar faces of 4H-SiC (model 2), by the passivant", "F on the dangling bonds in a stack of SiO₂ on the polar faces of 4H-SiC (model 2)"], "model": "The clean cell has 280 atoms and is 11.1 × 11.1 Å in the plane. It repeats 15 Å of 4H-SiC and 11 Å of amorphous SiO₂, with no vacuum. In the plane the 4H-SiC has r²SCAN's lattice constant (a = 3.078 Å). The film is one small, fully bonded network of about 2.3 g/cm³, which stands in for the glass. Interface 1 has 11 Si–O bonds to the film, with one C adatom on three Si. Interface 2 has six C–Si and three C–O bonds to the film. The cell is one of 48 networks that were annealed by switching bonds under a model of springs, with eight H atoms on chosen sorts of site. The learned potential PET-MAD relaxed the lowest, and r²SCAN chose among eight for a low energy, a clean gap, a small field in the channel and a usual density. The cell was aged until 47 anneals and pushes with PET-MAD proposed nothing that r²SCAN put 0.01 eV lower. r²SCAN then relaxed its atoms and its period. A real interface has many local structures, and this is only one. The disorder of so small a cell leaves a built-in field of about 0.6 V/nm in the film, in HSE06, which shifts its levels with depth.", "method": "Plane-wave PAW DFT in our DFT code, with waves that fade out about a cutoff of 510 eV and end at 561, the one k-point (¼, ¼, ¼) and 0.01 eV of Gaussian smearing. The meta-GGA r²SCAN and the screened hybrid HSE06 each relaxed all the atoms, at a fixed lattice. The learned potential PET-MAD, which knows no charge, relaxed 12 starts of the bare defect and 40 with the passivant, and proposed their forms. Rough neutral single points, and then the relaxed states' orbitals, suggested which charges could be stable with the Fermi level between about -1.6 and 4.7 eV on HSE06's scale below. No charge past ±4 was tried, nor past ±2 in a cell that differs from the clean one only by an O atom or an added H. r²SCAN relaxed the likeliest forms, and any that were built by rule, with the charge +1, 0 or −1 when bare and 0 with the passivant. In each charge that the passivated one held, it also relaxed any new form among the lowest two that another learned potential found from those forms and 32 or more distortions. For the passivated defect that search had two rounds, whose starts and forms are counted together, repeats included. The second had more and other distortions, and handed up to twice as many forms to r²SCAN. HSE06 relaxed the lowest of them, and further starts. Each charge's lowest state was then solved again with a free spin and a search for lower electronic states. A charge counts only if it stays at the defect, and its periodic images are removed by this study's own solution of Komsa and Pasquarello's model for layered dielectrics. The single points are only of the charges that HSE06 holds. So small a cell can't show a shallow level. A layer's band edges are calculated apart, in the same functional on a k-mesh, and lined up by the potential at its inner atoms. They are the bulk material's, and lack a thin layer's confinement, though a monolayer's are those of the lone sheet. A crystal's have r²SCAN's shift from spin–orbit coupling, which nothing else has, and a glass's lie in the tails of its bands. No energy has vibrations or temperature.", "known_errors": "Against 10 measured activation energies of H₂'s reaction with dangling bonds and of the H's loss, with zero-point terms, HSE06 was 0.35 eV off on average (16% of their size). That missed our marks, but beat predicting no change between like cases. The others' mean misses were: HISS 0.36 eV (17%), r²SCAN 0.39 eV (18%). At the Si and Ge of a channel, its barriers counted from H₂ in the gas were on average 0.33 eV too low (21%), and its energies to free an H atom 0.48 eV too high (18%). Some of the measured barriers count from H₂ dissolved in the oxide, which could move that first error by 0.1 eV (6%) either way. Those are all in Si, SiGe, SiC or SiO₂, and no other material's, passivant's or step's energy was checked. r²SCAN's anharmonic X–H stretches were on average 2.6% from 12 measured ones, some of them on free surfaces. That failed our check, as it did no better between like cases than predicting no change. Against 10 measured levels of dangling bonds at Si and SiC under SiO₂, HSE06 was 0.58 eV off on average (28% of the gap). That failed our check, as it did no better between like cases than predicting no change. On Si its +1/0 levels were on average 0.31 eV too low (28%), and its 0/−1 levels 0.13 eV too high (12%). On SiC those of a C adatom over a second-layer C, which may not be the measured centre, were 2.01 eV too high (62%). On the hollow site, which was tried afterwards, its +1/0 level was 0.43 eV too low (13%), and its 0/−1 level 0.92 eV too high (28%). Against 46 measured levels of main-group defects in bulk crystals, placed in the middle of such stacks' channels, HSE06 gave a value for 43, and was 0.13 eV off on average (7% of the gap). That missed our marks, but beat predicting no change between like cases. Against 24 measured levels of transition metals placed likewise, HSE06 was 0.18 eV off on average (13% of the gap). That passed our check. Against 9 measured levels in insulators, which are less surely assigned, HSE06 gave a value for 7, and was 0.54 eV off on average (8% of the insulator's calculated gap), mostly too low. That missed our marks, but beat predicting no change between like cases. Against 36 measured valence offsets at insulators, HSE06 was 0.73 eV off on average (36% of their size), mostly too low. That missed our marks, but beat predicting no change between like cases. HSE06's isotropic hyperfine couplings were a median of 22% from 9 measured ones. That missed our marks, but beat predicting no change between like cases. This stack's HSE06 barrier for holes from 4H-SiC into amorphous SiO₂, at its (0001) face, is 0.59 eV (21%) under the median of 4 laboratories' measurements, which span 1.1 eV. This stack's HSE06 barrier for electrons from the valence edge of 4H-SiC into amorphous SiO₂, at its (0001) face, is 0.77 eV (13%) under one laboratory's measurement. A 4×4 k-mesh moved r²SCAN's formation energies of seven defects by up to 0.03 eV (about 1%) in a stack on Si that is 12 Å wide, and a Si vacancy's by 0.18 eV (about 5%) in one of 11 Å. The search for forms had one round unless the method says two, and it can miss a lower one, above all in a glass. After one round, a harder search put some charge over 0.1 eV lower in r²SCAN in 18 of 70 random defects, by 0.55 eV on average (19% of those formation energies) and up to 1.3. After two, a third round did so in 8 of 50 others, by 0.47 eV on average (23% of those formation energies) and up to 1.0. A state with fewer than two unpaired electrons had our DFT code's light search for lower electronic states, and its standard one lowered none of 180 such states. In 139 defects, VASP's r²SCAN levels on the same structures differed by 0.02 eV on average (0.8% of the first layer's HSE06 gap). In 73 cases drawn at random, a wider search from another seed found a passivated form over 0.1 eV lower in r²SCAN for 21, by up to 3.44 eV (74% of its binding energy). In 69 cases, VASP's r²SCAN binding energy on the same structures differed by 0.03 eV on average (0.5%).", "notes": ["The stack was built round an H atom at this site, so a larger passivant may have less room than one that was there as the insulator grew.", "In each charge the search preferred forms in which the passivant stays as a cap on that atom. One with other bonds can be lower.", "The lone interstitial: In HSE06's charge +1 it brings the new bonds Si83–F281 and C98–C131. In HSE06's charge −1 it brings the new bonds Si76–F281, Si79–F281 and Si86–F281.", "With the passivant: No other charge was run, as no form had an orbital at the defect that could take one in that range. This cell can't show a shallow level."], "conventions": "Edges, levels and orbitals count from each functional's own valence edge of 4H-SiC, where that layer comes nearest to the bare defect, though a lone interstitial inside that layer counts from the edge at its own place. A built-in field makes that edge vary with depth, which moves any energy that changes the charge. A binding energy is what it takes to remove the passivant, and a reaction energy is negative where passivation gives energy off. An energy at an edge or at mid-gap has the Fermi level there in 4H-SiC, and each defect in its lowest held charge. Atoms keep their numbers in the clean stack, added ones follow those, and z runs across the layers. Each near atom is at its periodic image nearest the defect, so a bond may cross the cell's edge. An IAO charge is an atom's charge in our DFT code's intrinsic atomic orbitals.", "band_edges_eV": {"HSE06": {"4H-SiC": {"valence": 0.0, "conduction": 3.13}, "amorphous SiO₂": {"valence": -2.23, "conduction": 5.24}}, "HISS": {"4H-SiC": {"valence": 0.0, "conduction": 3.67}, "amorphous SiO₂": {"valence": -2.59, "conduction": 5.95}}, "TASK": {"4H-SiC": {"valence": 0.0, "conduction": 2.96}, "amorphous SiO₂": {"valence": -2.02, "conduction": 6.48}}, "r²SCAN": {"4H-SiC": {"valence": 0.0, "conduction": 2.6}, "amorphous SiO₂": {"valence": -1.82, "conduction": 4.54}}, "G₀W₀ from HSE06, in the bulk crystal, on HSE06's scale, with no like correction to the defect's levels": {"known_error": "G₀W₀'s edges aren't shown to be better than the hybrids'. It has no vertex terms or vibrations, its gap of Si is 1.41 eV, or 26% over the 1.12 measured at room temperature, and a start from r²SCAN made seven crystals' gaps 6 to 15% narrower.", "4H-SiC": {"valence": -0.68, "conduction": 3.01}}}, "binding_energy_eV": {"against a free F atom": {"with both in charge 0": {"HSE06": 6.01, "HISS": 6.17, "r²SCAN": 6.22}, "at the valence edge": {"HSE06": 4.24, "HISS": 4.09, "r²SCAN": 4.95}, "at mid-gap": {"HSE06": 5.8, "HISS": 5.93, "r²SCAN": 6.22}, "at the conduction edge": {"HSE06": 5.8, "HISS": 5.93, "r²SCAN": 6.14}}, "against interstitial F, as found at one place 7.2 Å into the 4H-SiC": {"at the valence edge, where HSE06 gives that the charge +1": {"HSE06": 4.31, "r²SCAN": 5.18}, "at mid-gap, where HSE06 gives that the charge −1": {"HSE06": 6.16, "r²SCAN": 6.21}, "at the conduction edge, where HSE06 gives that the charge −1": {"HSE06": 4.59, "r²SCAN": 4.83}}}, "reaction_energy_at_mid-gap_eV": {"exchanging atoms with F₂ molecules": {"HSE06": -5.03, "HISS": -5.28, "r²SCAN": -5.36}, "from HF, giving off 1/2 H₂": {"HSE06": -2.12, "HISS": -2.24, "r²SCAN": -2.55}}, "effect on the gap of 4H-SiC": {"bare, it has a deep level in the gap; with the passivant, it is neutral across the gap": ["HSE06", "HISS", "r²SCAN"]}, "lowest_held_charges_as_the_Fermi_level_rises_through_that_gap": {"bare": {"HSE06": ["+1", "0", "−1"], "HISS": ["+1", "0", "−1"], "TASK": ["+1", "0", "−1"], "r²SCAN": ["+1", "0", "−1"]}, "passivated": {"HSE06": ["0"], "HISS": ["0"], "r²SCAN": ["0"]}}, "charge_transition_levels_eV": {"bare": {"+1/0": {"HSE06": 1.77, "HISS": 2.07, "TASK": 1.48, "r²SCAN": 1.27}, "0/−1": {"HSE06": 2.93, "HISS": 3.43, "TASK": 2.77, "r²SCAN": 2.52}}, "passivated": "No deep level was found."}, "agreement_of_the_functionals": {"spread_of_the_binding_energy_at_mid-gap": "0.42 eV, or 7% of HSE06's binding energy", "all_give_the_reaction_with_the_elements_one_sign": true, "all_give_one_effect_on_the_gap": true}, "bare_at_mid-gap_in_HSE06": [{"charge": "+1", "net_spin_moment_mu_B": 0, "atoms": [{"atom": "Si166", "bonds_angstrom": {"C157": 1.809, "C152": 1.811, "C151": 1.812}, "bond_angles_degrees": [118.0, 119.2, 120.4], "iao_charge": 1.21, "iao_charge_in_the_clean_stack": 0.91}], "largest_move_of_a_host_atom_angstrom": {"within 5 Å": 0.39, "beyond": 0.12}, "localised_orbitals": [{"eV": 2.61, "spin": "both", "filling": 0.0, "share_on_the_near_atoms": 0.69, "largest_shares": {"Si166": 0.36}}], "included_correction_for_periodic_images_eV": 0.1}], "passivated_in_HSE06": [{"charge": "0", "net_spin_moment_mu_B": 0, "atoms": [{"atom": "F281", "bonds_angstrom": {"Si166": 1.59}, "iao_charge": -0.52}, {"atom": "Si166", "bonds_angstrom": {"F281": 1.59, "C151": 1.856, "C157": 1.86, "C152": 1.869}, "bond_angles_degrees": [100.9, 106.7, 109.1, 110.6, 114.3, 114.5], "iao_charge": 1.34, "iao_charge_in_the_clean_stack": 0.91}], "new_bonds_angstrom": {"Si166–F281": 1.59}, "largest_move_of_a_host_atom_angstrom": {"within 5 Å": 0.16, "beyond": 0.08}, "included_correction_for_periodic_images_eV": 0.0, "near_atoms_angstrom": {"F281": [-0.04, 0.02, 0.79], "Si166": [0.04, -0.02, -0.79], "C151": [-1.26, 1.22, -1.25], "C157": [-0.36, -1.77, -1.3], "C152": [1.77, 0.43, -1.33], "O233": [1.19, -2.52, 1.03], "O234": [2.11, 1.98, 0.97], "O256": [-2.88, 0.26, 1.01], "O239": [1.55, -0.17, 2.64], "Si169": [2.18, 2.14, -0.65], "Si171": [1.0, -2.9, -0.6], "Si190": [2.15, -1.49, 1.9], "O252": [-1.33, -0.96, 2.91], "Si201": [-2.57, -1.11, 1.88], "Si208": [2.11, 1.36, 2.45], "Si136": [-1.24, 1.21, -3.17], "Si142": [-0.36, -1.78, -3.19], "Si137": [1.77, 0.45, -3.21], "C121": [0.05, -0.04, -3.81]}}], "run_times": ["r²SCAN relaxation in our DFT code, 27 runs (279 to 281 atoms): 42 to 497 s each on 16 vCPUs (AMD EPYC, AMD EPYC 9755, Intel Xeon, Intel Xeon 6975P-C, Intel Xeon Platinum 8488C).", "search of the defect's forms with the learned potential PET-MAD, 5 runs (279 to 281 atoms): 208 to 391 s each on 16 vCPUs (AMD EPYC, Intel Xeon).", "r²SCAN single point with a search for lower states in our DFT code, 11 runs (279 to 281 atoms): 83 to 286 s each on 16 vCPUs (AMD EPYC, Intel Xeon, Intel Xeon 6975P-C).", "r²SCAN rough single points on the proposed forms in our DFT code, 10 runs (279 to 281 atoms): 20 to 145 s each on 16 vCPUs (AMD EPYC, AMD EPYC 9755, Intel Xeon, Intel Xeon 6975P-C).", "HSE06 relaxation in our DFT code, 6 runs (280 to 281 atoms): 203 to 922 s each on 16 vCPUs (AMD EPYC, Intel Xeon, Intel Xeon 6975P-C).", "HSE06 single point with a search for lower states in our DFT code, 3 runs (279 to 280 atoms): 30 to 37 s each on one H200.", "HSE06 relaxation in our DFT code, 3 runs (279 atoms): 13 to 18 s each on one H200.", "HSE06 single point with a search for lower states in our DFT code (279 atoms): 35 s on one H100.", "HISS single point with a search for lower states in our DFT code, 2 runs (279 atoms): 49 s each on one H100.", "HISS single point with a search for lower states in our DFT code, 2 runs (279 to 280 atoms): 49 to 70 s each on one H200.", "TASK single point with a search for lower states in our DFT code, 4 runs (279 to 280 atoms): 91 to 141 s each on 16 vCPUs (AMD EPYC).", "relaxations with a learned potential, and not DFT, 8 runs (280 to 281 atoms): 5 to 15 s each on one shared H100.", "HSE06 single point with a search for lower states in our DFT code, 4 runs (280 to 281 atoms): 790 to 1,226 s each on 32 vCPUs (AMD EPYC 9755, Intel Xeon).", "HISS single point with a search for lower states in our DFT code (280 atoms): 686 s on 32 vCPUs (AMD EPYC)."]}